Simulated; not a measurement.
{"formula": "Ba2Cu3ScO6", "space_group": "P4/mmm", "property": "a calculation that gave no result", "of": {"calculation": "magnetocrystalline anisotropy", "settings": {"functional": "r2SCAN", "self-consistent": false}}, "method": {"name": "magnetocrystalline anisotropy, for the crystal as relaxed in r²SCAN+U (U = 3 eV on Cu)", "program": "dft"}, "notes": ["The remaining notes are on the crystal's structure and ground state.", "In our tests on ten oxides and oxychlorides of divalent Cu, the gap in r²SCAN with a U missed measured ones by 0.4 eV on average, and was from 1.0 too narrow to 0.4 too wide.", "r²SCAN+U can choose the wrong magnetic order, or give one to a crystal that really has none."], "structure": {"cell": {"a": 3.794, "c": 11.856}, "sites": [["Ba", "2g", 0, 0, 0.1986], ["Cu", "1c", 0.5, 0.5, 0], ["Cu", "2h", 0.5, 0.5, 0.373], ["Sc", "1b", 0, 0, 0.5], ["O", "2h", 0.5, 0.5, 0.1529], ["O", "4i", 0, 0.5, 0.3886]], "relaxed_in": "r²SCAN+U (U = 3 eV on Cu)", "starting_structure": "a calculated one from the Alexandria database"}, "ground_state": {"method": "r²SCAN+U", "program": "dft", "energy_above_hull_meV_per_atom": 64, "magnetic_order": "antiferromagnetic"}, "notes_on_the_results": {"notes": ["The anisotropy is not settled, since the spins' response to spin–orbit coupling could not be solved in second variation. Self-consistent runs, which don't need that response, weren't made."]}, "run_times": {"this_calculation": ["r²SCAN single point with force-theorem magnetic anisotropy, stopped by an error (24 atoms, 36 k-points, spin-polarised): 36 s on 16 vCPUs (AMD EPYC).", "r²SCAN single point, 2 runs (24 atoms, spin-polarised): 24 s (75 k-points) and 26 s (36 k-points) on 4 vCPUs (AMD EPYC).", "pymatgen, Ewald sums of magnetic dipoles: 1 s on 4 vCPUs (AMD EPYC).", "Together these used 13 vCPU-minutes."]}}